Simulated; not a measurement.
{"formula": "Li2TaSbO6", "space_group": "R3", "property": "orbital make-up of the electronic states", "method": {"name": "r²SCAN, with Löwdin's projections of the states", "program": "our DFT code", "known_error": "In our tests on 61 crystals, our DFT code and VASP agreed within 0.05 eV on a centre and 1 point on a share nine times in ten, but another choice of orbitals often changes a share by 10 to 60% of itself, and typically moves a centre by 0.1 eV, or by 0.3 for an early metal's d and 0.7 for a metal's p."}, "notes": ["Our DFT code projects the states on free atoms' orbitals, made orthogonal by Löwdin's method, and our own script averages over energy, so counts and shares are approximate.", "A shell's centre is the mean energy of the middle 80% of its filled states, over all its element's atoms, and its marks are the means around their 10% and 90% points. Its count includes its share of the bonds, so a formally empty shell has one too.", "What a shell has below the lowest energy that is counted, as in the 2s bands of N, O and F, is left out, so its count can be short.", "Energies are from the valence-band top, and states are counted down to −12 eV, or −17 for Sb 5s. A shell may have gaps between its marks, so its centre is a mean and needn't be a level. Weight in a distant band can pull a mark far out, and the centre too.", "The shares of the highest filled and the lowest empty state are means over any states that are degenerate with them. Those within 0.3 eV can differ, since a flatter band nearby can outweigh that state.", "The rest of the states lies in shells that aren't named, such as most elements' outer s, or in no orbital, as between the atoms. Most metals' empty p shells aren't projected on, so their neighbours' counts and shares take in part of that weight.", "These states are calculated without spin–orbit coupling, which would split Sb 5p and Ta 5d.", "The remaining notes are on the crystal's structure and ground state.", "In a wide-gap oxide of Ti, V, Nb, Ta, Mo or W, the gap in r²SCAN is typically 0 to 15% below the measured edge of absorption, by our tests."], "values": {"filled_shells": {"Ta 5d": {"electrons_per_atom": 2.3, "centre_eV": -3.45, "lower_mark_eV": -5.6, "upper_mark_eV": -1.5}, "Sb 5s": {"electrons_per_atom": 0.6, "centre_eV": -7.76, "lower_mark_eV": -8.0, "upper_mark_eV": -6.2}, "Sb 5p": {"electrons_per_atom": 1.0, "centre_eV": -4.57, "lower_mark_eV": -5.4, "upper_mark_eV": -2.3}, "O 2p": {"electrons_per_atom": 5.1, "centre_eV": -1.97, "lower_mark_eV": -4.9, "upper_mark_eV": -0.3}}, "shares_within_0.3_eV_of_the_valence_band_top_percent": {"O 2p": 97, "Ta 5d": 1, "the rest": 2}, "shares_within_0.3_eV_of_the_conduction_band_bottom_percent": {"Ta 5d": 45, "Sb 5s": 24, "O 2p": 20, "Sb 5p": 1, "the rest": 10}, "shares_of_the_highest_filled_state_percent": {"O 2p": 99, "the rest": 1}, "shares_of_the_lowest_empty_state_percent": {"Ta 5d": 45, "Sb 5s": 26, "O 2p": 19, "the rest": 11}}, "structure": {"cell": {"a": 5.127, "c": 13.676}, "sites": [["Li", "3a", 0, 0, 0], ["Li", "3a", 0, 0, 0.4943], ["Ta", "3a", 0, 0, 0.2146], ["Sb", "3a", 0, 0, 0.7136], ["O", "9b", 0.0443, 0.3436, 0.7893], ["O", "9b", 0.0456, 0.702, 0.2897]], "relaxed_in": "r²SCAN", "starting_structure": "a calculated one from the Alexandria database"}, "ground_state": {"method": "r²SCAN", "program": "our DFT code", "energy_above_hull_meV_per_atom": 9, "magnetic_order": "none"}, "run_times": {"this_property": ["Our DFT code, r²SCAN single point with density of states (10 atoms, 6×6×6 k-mesh, 13×13×13 k-mesh for the density of states): 26 s on 16 vCPUs (Intel Xeon)."]}}